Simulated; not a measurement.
{"material": "amorphous SiO₂/largely crystalline HfO₂ with an oxide layer of 75% Ba and 25% Ge", "family": "dipole layers between amorphous silica and largely crystalline hafnia", "design": {"dopant": "Ba", "codopant": "Ge", "share": 25}, "added_cations_1e14_per_cm2": {"Ba": 5.44, "Ge": 1.81}, "method": "Learned potentials made this structure. NEP89 quenched the two films, and PET-MAD relaxed them, and then, with every mass set to 25 u, melted the middle of the stack at 5000 K, held it at 3200 K for 4.5 ps, cooled it to 1400 K in 9 ps and then to 100 K, and relaxed it. r²SCAN at 500 eV (PAW, Γ point, dipole correction) then relaxed it for up to 12 steps, towards 0.12 eV/Å. Atoms tagged 0 stayed where the potentials put them, and those tagged 2 moved as one body. The undoped stacks' and crystalline oxides' values were calculated beforehand in the DFT code, with the same PAW files. A threshold shift is the vacuum step of a blank, which is the same stack with a layer of HfO₂, less this stack's.", "check_against_measurements": "This method missed its check: for six elements, differences between mean shifts were 0.32 V off, where 0.25 was allowed and predicting no change gives 0.44. That supports a large change's direction, and not its size. The other quantities are unchecked. No measured shift was compared for Ba. No measured shift was compared for Ge.", "limits": "There is no silicon channel, gate metal or fixed charge, and the layer was put at the interface by hand. The potentials have no explicit long-range electrostatics. PET-MAD's energies favour large dipoles more than r²SCAN's do, so it probably exaggerates differences between layers. The slab's free faces can set its gap. The melt's height is fixed by an assumed volume for each oxide, which the added thickness mostly repeats.", "note": "This is one small glass. Its step scatters from glass to glass by 0.6 to 1.2 V, depending on the layer, so only the mean of many is a prediction. A state's shares are as the DFT code divides it among the atoms, and another division would give other shares.", "zero_of_the_shifts": "The blank only adds HfO₂ to HfO₂, which should shift nothing, yet its vacuum step lies 0.26 ± 0.05 V from that of the stack with no layer, for an unknown cause. So the zero of these shifts is unsure by about that much, and those from the blank were mostly more negative than the measured ones.", "threshold_shift_of_all_cells_V": {"mean": -1.152, "standard_error": 0.093, "cells": 126, "mean_from_the_stack_with_no_layer": -0.889}, "r2SCAN": {"vacuum_step_hafnia_less_silica_eV": -0.889, "slab_gap_eV": 4.498, "highest_filled_state_shares": {"O": 0.94, "Si": 0.01, "Hf": 0.01, "Ba": 0.03, "Ge": 0.0}, "lowest_empty_state_shares": {"O": 0.41, "Si": 0.0, "Hf": 0.59, "Ba": 0.0, "Ge": 0.0}, "threshold_shift_V": -0.969, "largest_force_left_eV_per_angstrom": 0.098, "dopants": {"Ba": {"effective_coordination_number": 5.19, "oxygen_bond_angstrom": 2.696, "share_of_its_oxygens_on_Si": 0.42, "share_of_its_oxygens_on_Hf": 0.62}, "Ge": {"effective_coordination_number": 3.94, "oxygen_bond_angstrom": 1.754, "share_of_its_oxygens_on_Si": 0.0, "share_of_its_oxygens_on_Hf": 0.88}}, "Si_O_Si_bridges": 42, "oxygens_on_one_Si": 12, "O_O_bonds": 0}, "structure_from_the_learned_potentials": {"cell_angstrom": [10.5, 10.5, 30.0], "elements": "O O Si O Si O O O O O Si Si O O O O O O O Si O O Si O O O O O Si O O O O Si O Si O Si O O Si O O O Si O O O Si O Si Si Si Si Si O O O O O O O O O Si Si Si Si O Si O Si Hf O O O Hf Hf O O O O O O Hf Hf O O O O O O O O O O O O O O O Hf Hf O O Hf Hf O O Hf Hf O O O Hf O O Hf Hf Hf O Hf O O O O O Hf O O Hf Hf O Hf O O O O Hf Hf O O Hf Hf Ba Ba O Ge Ba O O Ba O O O Ba Ba O O O Ge O", "tags": "000100110111100000111011001101010000010101100100101111111100111110000000112212212121222121111221222222112111122221221122112121122211211112121112111111111111111111", "positions_angstrom": [[3.497, 2.172, 6.447], [4.709, 10.22, 8.774], [0.591, 2.062, 8.809], [7.433, 2.563, 9.504], [2.102, 1.363, 6.457], [1.678, 7.81, 5.349], [0.772, 2.115, 10.413], [2.864, 3.475, 11.231], [9.574, 1.588, 8.465], [8.509, 0.487, 10.724], [6.766, 3.966, 9.913], [8.027, 5.435, 14.402], [5.474, 3.896, 10.877], [1.025, 2.388, 5.792], [9.637, 4.157, 6.54], [4.038, 8.484, 6.001], [7.383, 0.137, 8.416], [5.687, 0.768, 6.607], [4.849, 8.172, 10.886], [4.08, 4.514, 11.467], [10.031, 6.149, 10.704], [10.448, 8.305, 9.082], [4.529, 1.014, 9.742], [8.826, 6.53, 15.269], [1.365, 6.654, 7.73], [8.922, 6.267, 8.161], [8.024, 7.294, 10.325], [2.343, 7.896, 10.019], [2.509, 8.99, 6.107], [7.098, 8.969, 12.08], [2.26, 10.498, 5.582], [3.087, 0.982, 10.472], [4.19, 7.248, 8.378], [8.236, 1.189, 9.284], [9.948, 6.637, 5.814], [6.011, 10.142, 7.748], [7.526, 5.428, 6.12], [3.871, 7.279, 9.968], [5.747, 3.474, 6.522], [4.869, 9.991, 12.877], [4.978, 2.168, 7.062], [8.63, 3.962, 14.501], [10.331, 9.116, 15.966], [4.911, 2.234, 8.705], [9.001, 5.64, 6.669], [5.26, 7.49, 13.43], [5.216, 6.1, 6.482], [1.629, 1.094, 8.006], [9.879, 10.334, 16.937], [0.963, 3.523, 8.169], [5.523, 8.589, 12.315], [9.417, 7.085, 9.453], [5.513, 0.999, 12.562], [2.166, 2.031, 11.328], [8.48, 6.049, 11.331], [3.787, 5.778, 10.496], [4.077, 4.981, 12.995], [10.281, 10.051, 18.566], [6.573, 4.87, 8.575], [2.074, 9.091, 7.66], [4.724, 2.092, 13.33], [5.613, 1.028, 10.922], [8.183, 6.115, 12.882], [1.658, 1.548, 12.757], [8.075, 10.261, 12.158], [6.244, 4.941, 6.968], [4.938, 7.596, 7.01], [1.471, 7.997, 8.655], [6.199, 8.6, 7.282], [1.042, 6.544, 6.131], [1.518, 5.007, 5.847], [0.704, 3.779, 6.567], [9.972, 9.345, 20.479], [4.667, 5.232, 20.998], [6.391, 6.569, 22.836], [9.891, 4.046, 22.646], [0.828, 6.662, 19.139], [8.141, 5.454, 23.128], [8.137, 9.333, 24.581], [6.682, 2.216, 19.527], [6.391, 4.044, 22.644], [1.834, 7.635, 17.463], [2.89, 6.568, 22.837], [5.835, 10.011, 18.62], [4.64, 5.454, 23.128], [1.139, 0.206, 23.113], [8.144, 6.894, 24.648], [8.154, 4.897, 20.951], [9.89, 1.325, 22.828], [1.475, 2.796, 20.366], [4.328, 3.074, 19.753], [9.978, 4.94, 19.026], [6.781, 4.953, 18.743], [4.638, 9.334, 24.585], [4.641, 6.893, 24.651], [0.333, 1.173, 16.8], [6.388, 9.297, 22.632], [4.639, 4.08, 24.597], [9.891, 6.571, 22.826], [4.638, 1.638, 24.642], [9.891, 9.3, 22.63], [6.391, 8.043, 24.218], [4.636, 5.959, 14.622], [2.508, 5.322, 18.778], [2.89, 9.294, 22.631], [8.32, 6.244, 19.291], [10.132, 3.731, 20.547], [5.167, 1.6, 16.922], [9.744, 2.224, 19.342], [1.139, 5.454, 23.126], [9.891, 8.042, 24.213], [1.141, 4.08, 24.598], [1.14, 1.637, 24.644], [8.348, 0.257, 16.719], [2.89, 8.043, 24.218], [2.89, 1.321, 22.826], [9.659, 7.119, 17.912], [1.051, 1.43, 18.748], [9.89, 2.787, 24.226], [6.39, 2.787, 24.224], [1.514, 8.207, 20.141], [4.938, 1.313, 18.81], [8.139, 4.08, 24.6], [9.653, 7.379, 20.367], [2.889, 4.044, 22.642], [4.416, 8.254, 20.342], [7.932, 4.603, 10.85], [4.639, 0.205, 23.112], [1.136, 6.893, 24.648], [6.39, 1.321, 22.83], [6.25, 3.915, 20.392], [2.902, 4.202, 20.534], [8.14, 1.638, 24.646], [2.954, 9.578, 20.498], [2.906, 0.431, 18.945], [1.697, 7.373, 14.808], [1.129, 5.338, 20.981], [1.139, 9.333, 24.584], [0.002, 7.083, 16.09], [8.14, 0.208, 23.112], [2.905, 9.859, 15.493], [3.566, 4.784, 16.045], [6.236, 9.289, 20.421], [2.89, 2.787, 24.222], [3.084, 1.909, 15.254], [6.099, 9.888, 15.982], [7.136, 0.899, 12.95], [2.695, 8.241, 16.014], [8.18, 2.799, 17.235], [9.442, 10.158, 12.942], [1.051, 0.103, 20.971], [1.305, 9.392, 13.17], [2.101, 2.87, 17.637], [8.148, 10.12, 20.917], [4.324, 7.51, 16.025], [4.793, 6.67, 18.46], [9.556, 2.451, 12.8], [6.468, 5.409, 14.914], [0.748, 5.212, 16.561], [6.987, 7.653, 19.564], [2.216, 4.532, 17.146], [4.702, 0.229, 20.998]]}, "structure_after_r2SCAN": {"cell_angstrom": [10.5, 10.5, 30.0], "elements": "O O Si O Si O O O O O Si Si O O O O O O O Si O O Si O O O O O Si O O O O Si O Si O Si O O Si O O O Si O O O Si O Si Si Si Si Si O O O O O O O O O Si Si Si Si O Si O Si Hf O O O Hf Hf O O O O O O Hf Hf O O O O O O O O O O O O O O O Hf Hf O O Hf Hf O O Hf Hf O O O Hf O O Hf Hf Hf O Hf O O O O O Hf O O Hf Hf O Hf O O O O Hf Hf O O Hf Hf Ba Ba O Ge Ba O O Ba O O O Ba Ba O O O Ge O", "tags": "000100110111100000111011001101010000010101100100101111111100111110000000112212212121222121111221222222112111122221221122112121122211211112121112111111111111111111", "positions_angstrom": [[3.497, 2.172, 6.447], [4.709, 10.22, 8.774], [0.591, 2.062, 8.809], [7.437, 2.566, 9.466], [2.102, 1.363, 6.457], [1.678, 7.81, 5.349], [0.849, 2.16, 10.405], [2.936, 3.611, 11.235], [9.574, 1.588, 8.465], [8.642, 0.537, 10.696], [6.812, 3.972, 9.909], [8.505, 5.591, 14.459], [5.523, 3.915, 10.861], [1.025, 2.388, 5.792], [9.637, 4.157, 6.54], [4.038, 8.484, 6.001], [7.383, 0.137, 8.416], [5.687, 0.768, 6.607], [4.933, 8.333, 10.746], [4.201, 4.584, 11.541], [10.164, 6.036, 10.574], [10.448, 8.305, 9.082], [4.586, 1.018, 9.752], [9.389, 6.745, 15.158], [1.365, 6.654, 7.73], [8.922, 6.267, 8.161], [8.135, 7.218, 10.376], [2.368, 7.917, 10.007], [2.509, 8.99, 6.107], [7.29, 9.018, 11.916], [2.26, 10.498, 5.582], [3.177, 1.061, 10.543], [4.19, 7.248, 8.378], [8.236, 1.189, 9.284], [9.948, 6.637, 5.814], [6.011, 10.142, 7.748], [7.526, 5.428, 6.12], [3.917, 7.348, 9.972], [5.747, 3.474, 6.522], [5.072, 9.957, 12.834], [4.978, 2.168, 7.062], [9.051, 4.103, 14.666], [10.977, 9.425, 15.8], [4.911, 2.234, 8.705], [9.001, 5.64, 6.669], [5.568, 7.386, 13.11], [5.216, 6.1, 6.482], [1.629, 1.094, 8.006], [10.528, 10.661, 16.769], [0.963, 3.523, 8.169], [5.727, 8.619, 12.144], [9.476, 7.046, 9.439], [5.694, 0.964, 12.513], [2.244, 2.167, 11.323], [8.669, 5.958, 11.307], [3.915, 5.916, 10.658], [4.327, 4.923, 13.097], [10.84, 10.386, 18.416], [6.573, 4.87, 8.575], [2.074, 9.091, 7.66], [4.946, 2.085, 13.266], [5.738, 0.993, 10.871], [8.607, 6.048, 12.873], [1.761, 1.751, 12.782], [8.279, 10.276, 12.11], [6.244, 4.941, 6.968], [4.938, 7.596, 7.01], [1.471, 7.997, 8.655], [6.199, 8.6, 7.282], [1.042, 6.544, 6.131], [1.518, 5.007, 5.847], [0.704, 3.779, 6.567], [10.591, 9.745, 20.35], [5.3, 5.655, 20.855], [7.043, 6.999, 22.691], [10.543, 4.476, 22.501], [1.452, 7.078, 19.036], [8.793, 5.883, 22.983], [8.788, 9.762, 24.437], [7.288, 2.611, 19.47], [7.043, 4.474, 22.499], [2.432, 7.931, 17.317], [3.542, 6.998, 22.692], [6.546, 10.469, 18.484], [5.292, 5.884, 22.983], [1.791, 0.636, 22.969], [8.796, 7.324, 24.503], [8.796, 5.316, 20.811], [10.542, 1.755, 22.683], [2.107, 3.197, 20.275], [4.96, 3.518, 19.582], [10.634, 5.335, 18.902], [7.425, 5.33, 18.608], [5.29, 9.763, 24.441], [5.292, 7.323, 24.506], [1.029, 1.463, 16.688], [7.04, 9.726, 22.487], [5.291, 4.51, 24.452], [10.543, 7.001, 22.681], [5.29, 2.068, 24.498], [10.543, 9.729, 22.485], [7.043, 8.473, 24.074], [5.094, 6.089, 14.552], [3.103, 5.714, 18.658], [3.542, 9.724, 22.487], [8.952, 6.632, 19.14], [10.775, 4.136, 20.424], [5.752, 2.007, 16.824], [10.368, 2.599, 19.259], [1.791, 5.884, 22.982], [10.543, 8.471, 24.068], [1.793, 4.51, 24.454], [1.792, 2.067, 24.5], [9.017, 0.611, 16.454], [3.542, 8.472, 24.074], [3.541, 1.75, 22.682], [10.282, 7.477, 17.755], [1.654, 1.766, 18.7], [10.542, 3.217, 24.081], [7.042, 3.216, 24.079], [2.135, 8.623, 20.031], [5.538, 1.721, 18.71], [8.791, 4.509, 24.455], [10.27, 7.786, 20.215], [3.54, 4.474, 22.498], [5.06, 8.668, 20.121], [7.992, 4.56, 10.867], [5.29, 0.634, 22.967], [1.787, 7.322, 24.503], [7.042, 1.751, 22.685], [6.877, 4.332, 20.278], [3.531, 4.605, 20.404], [8.792, 2.067, 24.502], [3.603, 9.964, 20.365], [3.555, 0.806, 18.815], [2.286, 7.643, 14.67], [1.775, 5.759, 20.852], [1.791, 9.762, 24.44], [0.579, 7.356, 15.942], [8.792, 0.637, 22.968], [3.494, 10.155, 15.428], [4.126, 5.044, 16.043], [6.896, 9.69, 20.258], [3.542, 3.216, 24.077], [3.447, 2.194, 15.258], [6.655, 10.315, 15.863], [7.315, 0.884, 12.927], [3.295, 8.52, 15.862], [8.713, 3.096, 17.214], [9.645, 10.161, 12.883], [1.676, 0.538, 20.781], [1.658, 9.653, 13.154], [2.641, 3.232, 17.621], [8.788, 10.538, 20.781], [4.909, 7.767, 15.817], [5.435, 7.008, 18.288], [9.695, 2.493, 12.902], [6.951, 5.669, 14.955], [1.317, 5.495, 16.37], [7.623, 8.056, 19.375], [2.746, 4.871, 17.092], [5.346, 0.629, 20.852]]}, "run_times": ["melt and quench of 2 cells with the learned potential PET-MAD, 64 runs (162 atoms): 2,371 to 5,927 s each on 4 vCPUs (AMD EPYC, Intel Xeon).", "r²SCAN relaxation, 126 runs (162 atoms): 121 to 983 s each on 16 vCPUs (AMD EPYC, Intel Xeon).", "HSE06 single point, 4 runs (162 atoms): 377 to 1,024 s each on 16 vCPUs (AMD EPYC, Intel Xeon).", "r²SCAN relaxation (162 atoms): 635 s on 16 vCPUs (AMD EPYC)."]}